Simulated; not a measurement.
{"formula": "BaCrO4", "space_group": "Pnma", "property": "the elastic constants, and the bulk, shear and Young's moduli, in HSE06+D3", "method": {"name": "small strains in HSE06, starting from the crystal as relaxed in HSE06+D3", "program": "dft", "run_in": "HSE06+D3", "as_run": ["The DFT code strained the relaxed crystal in HSE06+D3. Its stresses are corrected for a coarse k-mesh by runs of r²SCAN+rVV10."], "in_general": "The crystal is relaxed in HSE06, with D3 dispersion if its ground state is in HSE06+D3 or has layers, chains or molecules, and strained slightly along each independent direction, in its magnetic order. Each cell's atoms are relaxed on a coarse k-mesh, and r²SCAN's change of stress on a fine one corrects for that, except in magnetic, correlated or nearly gapless insulators. The moduli are Hill's means at 0 K. The DFT code relaxes the crystal and each strained cell's atoms, and gives the stresses. Our own scripts combine them and fit the constants."}, "notes": ["The DFT code strained the relaxed crystal in HSE06+D3. Its stresses are corrected for a coarse k-mesh by runs of r²SCAN+rVV10."], "caution": "Some of these results are doubtful; see the notes after them.", "structure": {"cell": {"a": 9, "b": 5.503, "c": 7.268}, "sites": [["Ba", "4c", 0.1829, 0.25, 0.1564], ["Cr", "4c", 0.0591, 0.25, 0.6931], ["O", "4c", 0.1849, 0.25, 0.5347], ["O", "4c", 0.3928, 0.25, 0.8891], ["O", "8d", 0.0814, 0.0101, 0.8217]], "relaxed_in": "HSE06+D3", "starting_structure": "a calculated one from the Materials Project"}, "values": {"bulk_modulus_in_HSE06+D3_in_GPa": 56, "shear_modulus_in_HSE06+D3_in_GPa": 14, "Young's_modulus_in_HSE06+D3_in_GPa": 40}, "notes_on_the_results": {"notes": ["Elastic constants in GPa (atoms relaxed under strains of about 1%, x along a and y in the plane of a and b): C₁₁ = 94.3, C₁₂ = 49.2, C₁₃ = 40.0, C₂₂ = 75.4, C₂₃ = 25.6, C₃₃ = 110, C₄₄ = 2.1, C₅₅ = 30.6, C₆₆ = 18.3.", "A polycrystal, by Hill's mean: bulk modulus 55.7 GPa, shear modulus 14.5 GPa, Young's modulus 40.0 GPa, Poisson's ratio 0.38. The crystal is so anisotropic that the mean is only a rough guide, since Reuss's and Voigt's bounds put the shear modulus between 7.8 and 21.2 GPa.", "Held at HSE06+D3's lattice and not its own, and with its atoms relaxed, r²SCAN+rVV10 gives a bulk modulus of 59.7 GPa and a shear modulus of 17.8 GPa."]}, "run_times": {"this_calculation": ["r²SCAN+rVV10 relaxation in a fixed cell for the elastic constants, 7 runs (24 atoms, 48 k-points): from 42 s to 1.8 min (both of those: 7 steps) on 16 vCPUs, summing to 7.4 min.", "HSE06+D3 relaxation in a fixed cell for the elastic constants, 6 runs (24 atoms, 12 k-points): from 3.5 min (6 steps) to 10 min (9 steps) on 16 vCPUs, summing to 33 min.", "r²SCAN+rVV10 single point for the elastic constants, 6 runs (24 atoms, 12 k-points): 27 to 29 s each on 4 vCPUs (Intel Xeon), summing to 2.8 min.", "r²SCAN+rVV10 single point for the elastic constants, 6 runs (24 atoms, 48 k-points): 7 to 14 s each on 16 vCPUs (AMD EPYC), summing to 66 s.", "Together these used 11 vCPU-hours."]}}